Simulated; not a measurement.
{"material": "amorphous Si₇₁Li₂₉ oxide", "family": "silicate glasses and oxynitrides", "design": {"base": "Si", "second": "Li", "second_percent": 29, "third": null, "third_percent": 0, "fourth": null, "fourth_percent": 0, "nitrogen": 0}, "nominal_atomic_percent": {"Li": 11.31, "O": 61.01, "Si": 27.68}, "method": "One cell of this glass, which learned potentials quenched from the melt and DFT then relaxed. One cell's values scatter about the glass's. Springs kept the hot anions from pairing. So fast a quench leaves more disorder than a real glass has, and the composition may really crystallise or unmix. VASP then calculated the cells in r²SCAN+rVV10 at one k-point, without spin. A cell counts as relaxed if no force is over 0.15 eV/Å. A learned potential proposes how the ions follow a strain or a field, and directions in which it slides are pinned. That can leave one cell's modulus a fifth too high. The moduli are Voigt's averages, an upper bound. Neighbours are counted within 1.32 times the cation's usual distance to its three nearest anions, and their means are over the cations. The mean bond length averages each kind of bond's median. The formation energy is from the elements' crystals and molecules, whose runs had their own cutoff and k-meshes, with no correction. The electrons' responses are plain r²SCAN's. The spectrum is of independent electrons on a finer mesh, with the empty bands raised by HSE06's shift. Tauc's line is fitted where α is 30,000 to 200,000 per cm, and no gap is given where it ends well below the cells' lowest transitions. The index is at 633 nm, from ε∞ in a finite field, with that spectrum's dispersion.", "check_against_measurements": {"summary": "Against measurements on dense films and bulk glasses of oxides and oxynitrides, this method's mean error, and its root-mean-square error in a change, were: density 1% low and 5% (45 cases); Young's modulus 18% low and 21% (29 cases); index 1% high and 3% (34 cases); dielectric constant κ 3% low and 37% (76 cases); Tauc gap 13% low and 23% (31 cases, and 1 with no value). Over amorphous materials of all sorts, they were 1% high and 2% for 50 bond lengths, and 1% high and 13% for 53 coordination numbers. No formation energy or thermal conductivity was compared.", "properties": {"density": {"bar": "met", "least_change_taken_as_resolved": "12%"}, "Young's modulus": {"bar": "missed, with an error in a change of 21% (23% among films), against a bar of 11% and 64% for predicting no change", "least_change_taken_as_resolved": "26%"}, "refractive index": {"bar": "missed, with an error in a change of 4.1% among films, against a bar of 3.5% and 19% for predicting no change", "least_change_taken_as_resolved": "7%"}, "dielectric constant κ": {"bar": "missed, with an error in a change of 37% (45% among films), against a bar of 15% and 90% for predicting no change", "least_change_taken_as_resolved": "57%"}, "Tauc gap": {"bar": "missed, with an error in a change of 23%, against a bar of 9% and 39% for predicting no change", "least_change_taken_as_resolved": "26%"}, "mean bond length": {"bar": "missed, with an error in a change of 2.7% among films, against a bar of 2% and 22% for predicting no change", "least_change_taken_as_resolved": "4%"}, "mean coordination number": {"bar": "missed, with an error in a change of 13% (15% among films), against a bar of 10% and 69% for predicting no change", "least_change_taken_as_resolved": "17%"}}}, "atoms_in_the_cell": {"Li": 12, "O": 62, "Si": 28}, "density_g_per_cm3": 2.363, "youngs_modulus_gpa": 65.353, "mean_coordination": 3.85, "mean_bond_length_angstrom": 1.712, "formation_energy_ev_per_atom": -2.875, "static_dielectric_constant": 5.597, "refractive_index": 1.52, "tauc_gap_ev": 6.814, "bulk_modulus_gpa": 40.57, "shear_modulus_gpa": 26.534, "electronic_dielectric_constant": 2.285, "hse06_gap_between_levels_at_gamma_ev": 5.572, "failures": [], "structure_from_the_learned_potential": {"cubic_cell_side_angstrom": 10.919, "positions_angstrom": {"Li": [[6.252, 7.665, 0.993], [4.959, 4.114, 6.854], [8.496, 8.027, 7.519], [7.424, 2.277, 7.538], [10.511, 9.976, 0.073], [7.596, 8.87, 10.464], [8.675, 0.518, 3.399], [4.172, 4.162, 3.659], [9.457, 3.143, 5.723], [6.406, 9.67, 8.121], [8.154, 7.955, 4.304], [8.638, 9.927, 5.757]], "O": [[2.667, 0.168, 3.399], [6.353, 5.416, 8.04], [3.047, 7.707, 10.769], [0.958, 6.923, 5.067], [1.865, 7.353, 2.125], [10.066, 6.063, 2.003], [1.876, 8.411, 8.461], [7.39, 4.37, 3.786], [5.718, 1.16, 0.339], [3.607, 7.195, 4.607], [2.715, 3.577, 7.833], [3.705, 10.631, 0.976], [7.501, 6.062, 5.807], [6.883, 7.925, 8.736], [9.674, 3.896, 9.481], [2.383, 4.879, 4.279], [8.253, 3.764, 6.95], [10.753, 10.168, 8.396], [0.72, 3.991, 6.164], [2.601, 5.825, 6.692], [9.115, 1.423, 8.661], [1.567, 2.316, 4.32], [9.509, 8.203, 5.638], [2.234, 10.905, 7.712], [7.186, 2.089, 2.29], [5.692, 2.435, 6.979], [10.482, 8.32, 1.046], [5.653, 6.13, 10.469], [10.373, 1.864, 0.05], [4.927, 10.896, 7.341], [7.765, 2.565, 10.612], [9.001, 6.041, 8.002], [10.153, 6.361, 10.316], [0.656, 3.933, 1.297], [5.147, 4.807, 5.146], [3.733, 1.508, 9.181], [6.148, 0.576, 5.101], [1.287, 9.925, 1.479], [0.157, 8.846, 3.596], [6.202, 6.747, 3.719], [1.718, 1.495, 1.312], [3.752, 5.547, 1.227], [4.069, 4.038, 9.955], [4.434, 7.843, 2.202], [9.09, 3.647, 1.998], [5.767, 10.718, 2.571], [8.897, 10.161, 10.171], [5.986, 9.382, 0.296], [7.843, 9.87, 4.038], [5.341, 9.065, 4.491], [0.923, 9.313, 6.119], [8.22, 10.111, 7.54], [0.654, 5.313, 8.417], [5.819, 3.838, 0.925], [1.671, 2.92, 10.059], [10.79, 4.334, 3.804], [3.655, 1.367, 5.557], [4.331, 7.217, 8.533], [8.029, 7.373, 0.743], [8.892, 2.156, 4.251], [3.955, 2.5, 3.131], [3.927, 9.723, 9.319]], "Si": [[9.534, 6.998, 0.765], [3.293, 8.233, 9.259], [0.094, 8.299, 5.147], [10.083, 5.39, 9.052], [0.744, 8.543, 2.132], [3.074, 2.964, 9.289], [8.131, 3.062, 3.197], [9.184, 10.656, 8.697], [5.863, 6.73, 8.926], [7.786, 5.234, 7.202], [4.834, 4.863, 0.185], [5.343, 10.624, 1.005], [1.183, 9.68, 7.663], [3.063, 1.625, 4.063], [6.511, 5.402, 4.657], [10.401, 4.519, 2.247], [0.873, 2.552, 0.481], [9.216, 2.424, 9.953], [1.641, 4.682, 7.328], [3.693, 0.101, 8.392], [3.258, 7.108, 1.323], [6.596, 2.404, 0.812], [2.424, 0.131, 1.81], [5.132, 1.195, 6.199], [2.428, 6.277, 5.148], [1.167, 3.821, 4.594], [4.883, 7.713, 3.779], [6.299, 10.308, 4.013]]}}, "structure_relaxed_by_dft": {"cubic_cell_side_angstrom": 10.936, "positions_angstrom": {"Li": [[6.256, 7.678, 0.996], [4.976, 4.133, 6.883], [8.525, 8.053, 7.525], [7.463, 2.258, 7.538], [10.513, 10.025, 0.119], [7.612, 8.883, 10.481], [8.676, 0.518, 3.392], [4.183, 4.164, 3.656], [9.492, 3.157, 5.734], [6.415, 9.695, 8.125], [8.167, 7.952, 4.306], [8.663, 9.956, 5.756]], "O": [[2.677, 0.165, 3.412], [6.365, 5.427, 8.049], [3.058, 7.723, 10.784], [0.955, 6.922, 5.074], [1.861, 7.353, 2.121], [10.077, 6.068, 2.012], [1.877, 8.431, 8.483], [7.398, 4.392, 3.778], [5.719, 1.163, 0.347], [3.606, 7.211, 4.622], [2.71, 3.578, 7.851], [3.707, 10.649, 0.979], [7.514, 6.069, 5.813], [6.895, 7.939, 8.747], [9.672, 3.913, 9.516], [2.391, 4.885, 4.289], [8.273, 3.774, 6.955], [10.774, 10.2, 8.387], [0.728, 3.994, 6.174], [2.6, 5.833, 6.708], [9.136, 1.434, 8.675], [1.582, 2.323, 4.317], [9.526, 8.215, 5.646], [2.246, 10.922, 7.718], [7.191, 2.095, 2.301], [5.716, 2.443, 6.991], [10.494, 8.333, 1.058], [5.663, 6.14, 10.481], [10.394, 1.869, 0.049], [4.938, 10.922, 7.345], [7.779, 2.55, 10.64], [9.014, 6.05, 8.02], [10.164, 6.376, 10.341], [0.654, 3.936, 1.308], [5.152, 4.82, 5.158], [3.742, 1.51, 9.192], [6.158, 0.577, 5.105], [1.296, 9.932, 1.487], [0.171, 8.854, 3.608], [6.205, 6.765, 3.731], [1.71, 1.49, 1.328], [3.762, 5.555, 1.223], [4.085, 4.047, 9.961], [4.433, 7.851, 2.208], [9.103, 3.646, 2.01], [5.767, 10.739, 2.575], [8.918, 10.182, 10.176], [5.992, 9.398, 0.297], [7.845, 9.876, 4.036], [5.334, 9.086, 4.495], [0.938, 9.311, 6.129], [8.234, 10.144, 7.543], [0.65, 5.315, 8.438], [5.834, 3.846, 0.92], [1.688, 2.923, 10.092], [10.807, 4.336, 3.815], [3.675, 1.393, 5.558], [4.335, 7.224, 8.544], [8.039, 7.387, 0.759], [8.892, 2.159, 4.265], [3.968, 2.491, 3.107], [3.94, 9.739, 9.327]], "Si": [[9.547, 7.01, 0.776], [3.301, 8.248, 9.272], [0.099, 8.304, 5.157], [10.095, 5.401, 9.077], [0.747, 8.551, 2.138], [3.084, 2.969, 9.306], [8.136, 3.07, 3.208], [9.208, 10.681, 8.702], [5.871, 6.743, 8.936], [7.802, 5.245, 7.213], [4.845, 4.871, 0.179], [5.345, 10.641, 1.007], [1.191, 9.696, 7.672], [3.078, 1.63, 4.061], [6.518, 5.414, 4.663], [10.413, 4.523, 2.256], [0.877, 2.554, 0.489], [9.231, 2.43, 9.974], [1.64, 4.687, 7.346], [3.704, 0.103, 8.401], [3.259, 7.116, 1.32], [6.604, 2.405, 0.819], [2.426, 0.129, 1.82], [5.149, 1.206, 6.207], [2.43, 6.284, 5.161], [1.174, 3.826, 4.601], [4.879, 7.728, 3.787], [6.299, 10.325, 4.017]]}}, "run_times": ["melt and quench on the learned potential PET-MAD-S 1.6 (with VASP's single points, to correct its pressure), 6 runs (96 to 102 atoms): 6,478 to 9,008 s each on 4 vCPUs (AMD EPYC).", "r²SCAN+rVV10 relaxation in VASP, 6 runs (96 to 102 atoms): 179 to 558 s each on 16 vCPUs (AMD EPYC, Intel Xeon).", "r²SCAN response to a field in VASP, 4 runs (96 to 102 atoms): 753 to 1,499 s each on 16 vCPUs (AMD EPYC, Intel Xeon).", "r²SCAN+rVV10 force constants in VASP, 4 runs (96 to 102 atoms): 387 to 514 s each on 16 vCPUs (AMD EPYC, Intel Xeon).", "r²SCAN+rVV10 elastic constants in VASP, 6 runs (96 to 102 atoms): 583 to 1,127 s each on 16 vCPUs (AMD EPYC, Intel Xeon).", "HSE06 levels in VASP, 4 runs (96 to 102 atoms): 134 to 450 s each on 16 vCPUs (AMD EPYC, Intel Xeon).", "r²SCAN optical spectrum in VASP, 4 runs (96 to 102 atoms): 313 to 894 s each on 16 vCPUs (AMD EPYC, Intel Xeon).", "r²SCAN response to a field in VASP (again, by damped steps, as the Born charges had missed their sum rule) (102 atoms): 2,359 s on 16 vCPUs (AMD EPYC)."]}